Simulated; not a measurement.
{"formula": "Na6AtBr5", "space_group": "C2/m", "property": "effective masses", "method": {"name": "r²SCAN+rVV10 without spin–orbit coupling or phonons, as the bare bands' conductivity masses, averaged over each edge's carriers at 300 K", "program": "The DFT code and BoltzTraP2 26.3.1", "known_error": "Without spin–orbit coupling, masses in compounds of Tl, Pb, Bi, Po or At can be far off, and in our tests on two lead chalcogenides were about four times the measured ones or more."}, "notes": ["A carrier's mass is the harmonic mean over directions.", "The distance to the next band is the least at one k-point, among the states within 0.1 eV of the edge.", "Spin–orbit coupling on its heavy atoms can change the masses markedly.", "Coordinates of k are in the reciprocal axes of the conventional cell.", "The remaining notes are on the crystal's structure and ground state.", "Nearly all the compounds of At from which the hull is built are copies of like elements' compounds, so a missing competing phase is likelier than usual.", "Spin–orbit coupling, left out unless a result names it, is strong in At. In our r²SCAN tests it raised four astatides' formation energies by 0.2 eV per At atom, lowered KAtF₄'s by as much, and narrowed the astatides' gaps by up to 0.9 eV.", "The gap in r²SCAN+rVV10 is typically 20 to 30% too narrow, by our tests.", "With spin–orbit coupling a gap in r²SCAN+rVV10 is usually too narrow, so it needn't be nearer the real one than the gap without."], "values": {"electron_mass_mₑ": 0.31, "electron_masses_by_direction_mₑ": {"at 8° from the normal to the ab plane": 0.3, "across that direction": 0.31}, "electron_density_of_states_mass_mₑ": 0.3, "effective_density_of_conduction_states_at_300_K_per_cm3": 4.2e+18, "conduction_bottom_at": "Γ", "distance_to_the_next_conduction_band_eV": 1.73, "hole_mass_mₑ": 2.1, "hole_masses_by_direction_mₑ": {"along [101]": 0.86, "along [10−1]": 4.5, "along b": 34}, "hole_density_of_states_mass_mₑ": 4.7, "effective_density_of_valence_states_at_300_K_per_cm3": 2.6e+20, "valence_top_at": "zone-boundary point k = (0, 1, 0)", "distance_to_the_next_valence_band_eV": 0.01}, "structure": {"cell": {"a": 7.388, "b": 12.788, "c": 7.378, "beta": 109.54}, "sites": [["Na", "4i", 0.2645, 0, 0.7408], ["Na", "8j", 0.2382, 0.3241, 0.7429], ["At", "2a", 0, 0, 0], ["Br", "2d", 0, 0.5, 0.5], ["Br", "4g", 0, 0.3335, 0], ["Br", "4h", 0, 0.165, 0.5]], "relaxed_in": "r²SCAN+rVV10", "starting_structure": "a guess, made by putting other elements into another crystal's structure, with its cell estimated from like compounds, by learned potentials and a fit to DFT's volumes"}, "ground_state": {"method": "r²SCAN+rVV10", "program": "dft", "energy_above_hull_meV_per_atom": 16, "magnetic_order": "none"}, "notes_on_the_results": {"notes": ["The valence band comes within 0.02 eV of its top at Γ too."]}, "run_times": {"this_property": ["r²SCAN+rVV10 single point with band energies, 6 runs (12 atoms, 3×3×3 k-mesh): from 6 s (bands at 55 k-points) to 63 s (bands at 292 k-points) on 16 vCPUs, summing to 2.7 min.", "BoltzTraP2, band interpolation and Boltzmann transport (12 atoms, 4 bands, 629 irreducible k-points): 24 s on 4 vCPUs (Intel Xeon).", "Together these used 45 vCPU-minutes."]}}